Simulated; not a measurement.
{"material": "amorphous Be₀.₅Lu₀.₅O₀.₇₆N₀.₃₃ on Si", "family": "amorphous insulators on silicon, germanium and other cubic channels", "design": {"channel": "Si", "host": "Be", "guest": "Lu", "share": 0.5, "nitrogen": 0.3}, "what": "one periodic stack of amorphous Be₀.₅Lu₀.₅O₀.₇₆N₀.₃₃ and Si(001), with two interfaces", "formula": "Be33Lu33N25O61Si88", "method": "A stack is periodic, with two abrupt interfaces on Si(001), and has no native oxide, interlayer, hydrogen or fixed charge. The insulator has just enough extra anions to take the electrons of the faces' cut bonds. The insulator was melted and quenched between the faces by the learned potential PET-MAD, with every mass set to 25 u, under restraints that keep the channel whole, its back bonds free of anions, the anions apart and the film unpolarised. Then r²SCAN relaxed it for up to about eight steps at one k-point, with the channel's inner planes held, and lined up the two sides by the potentials at their atoms. The insulator's edges are medians over 6 cells of the glass alone, which PET-MAD quenched and r²SCAN relaxed. They are from PBE0 with 1/ε∞ of exact exchange, in one snapshot of PET-MAD's zero-point and 300 K vibrations. The channel's edges are HSE06's at r²SCAN's lattice, with the valence edge raised as spin–orbit coupling raises r²SCAN's. The code is our DFT code, but for the channel's lattice and spin–orbit shift and the glass's ε∞, which are VASP's.", "check_against_measurements": {"summary": "This method failed its check, against internal photoemission from one group on 12 channels and photoemission from seven groups on silicon. Between channels, a change in the insulator's conduction edge over the channel's valence edge was 0.68 eV off (root mean square), where 0.5 was allowed and predicting no change gives 0.70. A change of insulator was 0.69 eV off for electrons, against 0.64, and 0.87 for holes, against 0.92. Without silica, both were about twice as far off as predicting no change. Against internal photoemission, the conduction edges of insulators other than silica lay 0.5 eV too low on silicon, on average, and 0.5 eV too high on germanium. Barriers for holes were 0.7 eV too high on average, and Al₂O₃'s and HfO₂'s on silicon 0.9 to 2.3 eV too high. Nine of the alloy channels weren't compared, SiGe among them. The channel's gap, which the barrier for electrons subtracts, is unchecked, as are the density, the permittivity and the bonds.", "properties": {}}, "caveats": ["The potential feels no long-range field, and it sets where the ions near the interface end up, and so the interface's dipole. Melting eight pairs again in r²SCAN moved their mean barriers by up to 0.7 eV, and the standard errors leave that out.", "A stack has a gap if r²SCAN gives it over 0.3 eV at its one k-point. The others are averaged in, and the mean is unsound if they are the majority.", "By our own rule, a cell is partly crystallised if its cations' strongest Bragg peak is over half a perfect crystal's. Glassy ones have 0.15 to 0.4 of it, and some lie between.", "The hybrid's gaps of these glasses can miss those of real films by about 2 eV either way. Silica's is 9.9 eV against a measured 8.9 (Afanas'ev and Stesmans, 2000)."], "against_photoemission": "This very pair wasn't compared. In the check's LaLuO₃ on Si, the insulator's conduction edge over the channel's valence edge is 0.12 eV below one group's measured value, and the barrier for holes is 0.21 eV above what follows from that group's gap of the insulator. In the check's Lu₂O₃ on Si, the insulator's conduction edge over the channel's valence edge is 0.32 eV below one group's measured value, and the barrier for holes is 0.57 eV above what follows from that group's gap of the insulator. Nitrogen moves the valence edge, and this design may miss by another amount.", "this_stack": {"electron_barrier_ev": 0.984, "hole_barrier_ev": 2.391, "r2scan_gap_at_one_k_point_ev": 1.093}, "mean_of_all_stacks": {"electron_barrier_ev": 1.691, "hole_barrier_ev": 1.682, "percent_with_a_gap": 50.0}, "partly_crystallised": false, "strongest_bragg_peak_of_the_cations": 0.124, "mean_atom_of_the_channel_faces": {"bonds_to_insulator_anions": 2.0, "bonds_to_insulator_cations": 0.062, "bonds_along_the_face": 0.0, "share_with_under_four_bonds": 0.0}, "largest_force_left_ev_angstrom": 0.104, "quench_ps": 14.4, "structure_from_learned_potential": {"lattice_angstrom": [[10.88, 0.0, 0.0], [0.0, 10.88, 0.0], [0.0, 0.0, 30.229]], "sites_fractional": [["Si", 0.9569, 0.9873, 0.4456], ["Si", 0.27, 0.2557, 0.4491], ["Si", 0.9867, 0.4709, 0.4527], ["Si", 0.2673, 0.7808, 0.4522], ["Si", 0.4848, 0.9859, 0.4567], ["Si", 0.7809, 0.2654, 0.4471], ["Si", 0.4705, 0.468, 0.4454], ["Si", 0.7863, 0.7605, 0.4592], ["Si", 0.1249, 0.3673, 0.4055], ["Si", 0.3857, 0.1214, 0.4049], ["Si", 0.1251, 0.8847, 0.4056], ["Si", 0.3664, 0.6256, 0.4078], ["Si", 0.6298, 0.3745, 0.4043], ["Si", 0.8659, 0.1242, 0.3983], ["Si", 0.6269, 0.8641, 0.4135], ["Si", 0.8858, 0.6261, 0.4089], ["Si", 0.0013, 0.2484, 0.3586], ["Si", 0.2526, 0.0043, 0.3599], ["Si", 0.0039, 0.751, 0.3614], ["Si", 0.2456, 0.4998, 0.361], ["Si", 0.5041, 0.2497, 0.3596], ["Si", 0.7374, 0.9906, 0.3607], ["Si", 0.5005, 0.7487, 0.3634], ["Si", 0.7542, 0.5063, 0.3615], ["Si", 0.125, 0.125, 0.3149], ["Si", 0.375, 0.375, 0.3149], ["Si", 0.125, 0.625, 0.3149], ["Si", 0.375, 0.875, 0.3149], ["Si", 0.625, 0.125, 0.3149], ["Si", 0.875, 0.375, 0.3149], ["Si", 0.625, 0.625, 0.3149], ["Si", 0.875, 0.875, 0.3149], ["Si", 0.0, 0.0, 0.2699], ["Si", 0.25, 0.25, 0.2699], ["Si", 0.0, 0.5, 0.2699], ["Si", 0.25, 0.75, 0.2699], ["Si", 0.5, 0.0, 0.2699], ["Si", 0.75, 0.25, 0.2699], ["Si", 0.5, 0.5, 0.2699], ["Si", 0.75, 0.75, 0.2699], ["Si", 0.125, 0.375, 0.2249], ["Si", 0.375, 0.125, 0.2249], ["Si", 0.125, 0.875, 0.2249], ["Si", 0.375, 0.625, 0.2249], ["Si", 0.625, 0.375, 0.2249], ["Si", 0.875, 0.125, 0.2249], ["Si", 0.625, 0.875, 0.2249], ["Si", 0.875, 0.625, 0.2249], ["Si", 0.0, 0.25, 0.18], ["Si", 0.25, 0.0, 0.18], ["Si", 0.0, 0.75, 0.18], ["Si", 0.25, 0.5, 0.18], ["Si", 0.5, 0.25, 0.18], ["Si", 0.75, 0.0, 0.18], ["Si", 0.5, 0.75, 0.18], ["Si", 0.75, 0.5, 0.18], ["Si", 0.125, 0.125, 0.135], ["Si", 0.375, 0.375, 0.135], ["Si", 0.125, 0.625, 0.135], ["Si", 0.375, 0.875, 0.135], ["Si", 0.625, 0.125, 0.135], ["Si", 0.875, 0.375, 0.135], ["Si", 0.625, 0.625, 0.135], ["Si", 0.875, 0.875, 0.135], ["Si", 0.0017, 0.0005, 0.0903], ["Si", 0.25, 0.2518, 0.0897], ["Si", 0.0018, 0.4983, 0.087], ["Si", 0.2479, 0.7516, 0.0893], ["Si", 0.4978, 0.0011, 0.0893], ["Si", 0.7522, 0.2487, 0.0892], ["Si", 0.5, 0.4967, 0.0885], ["Si", 0.7532, 0.7443, 0.0914], ["Si", 0.1342, 0.3763, 0.0414], ["Si", 0.3746, 0.1308, 0.0434], ["Si", 0.1217, 0.8746, 0.0438], ["Si", 0.372, 0.6266, 0.0454], ["Si", 0.6231, 0.3637, 0.0425], ["Si", 0.883, 0.1285, 0.045], ["Si", 0.6217, 0.864, 0.0495], ["Si", 0.871, 0.6212, 0.0423], ["Si", 0.0324, 0.2291, 0.9976], ["Si", 0.2358, 0.0157, 0.0009], ["Si", 0.9648, 0.7801, 0.0007], ["Si", 0.2655, 0.5003, 0.9944], ["Si", 0.4714, 0.2741, 0.9931], ["Si", 0.7547, 0.9856, 0.01], ["Si", 0.5209, 0.7225, 0.0013], ["Si", 0.7251, 0.5075, 0.9989], ["O", 0.5961, 0.8878, 0.6486], ["Lu", 0.6863, 0.4072, 0.5199], ["O", 0.001, 0.5454, 0.895], ["O", 0.549, 0.122, 0.751], ["Lu", 0.6356, 0.906, 0.5832], ["Lu", 0.1172, 0.3855, 0.9037], ["Lu", 0.074, 0.8441, 0.8251], ["N", 0.0912, 0.2936, 0.7424], ["O", 0.9734, 0.2891, 0.6598], ["Be", 0.3569, 0.4954, 0.7689], ["N", 0.2241, 0.1923, 0.4986], ["O", 0.3993, 0.4134, 0.9789], ["N", 0.2325, 0.5723, 0.7481], ["Lu", 0.7118, 0.24, 0.8408], ["O", 0.142, 0.1272, 0.9828], ["O", 0.6755, 0.736, 0.7853], ["Be", 0.3331, 0.2867, 0.8341], ["N", 0.576, 0.2747, 0.5608], ["Lu", 0.0376, 0.1513, 0.7968], ["O", 0.8991, 0.5279, 0.6787], ["Lu", 0.1118, 0.4383, 0.7925], ["N", 0.4853, 0.5605, 0.9033], ["Lu", 0.2672, 0.6894, 0.6595], ["Lu", 0.8053, 0.5477, 0.89], ["N", 0.2029, 0.5542, 0.9461], ["Lu", 0.4988, 0.9669, 0.93], ["O", 0.2896, 0.969, 0.953], ["Lu", 0.9967, 0.4601, 0.6214], ["Be", 0.2966, 0.8698, 0.7447], ["Be", 0.5787, 0.7442, 0.6587], ["Lu", 0.2774, 0.1971, 0.732], ["N", 0.5211, 0.0406, 0.5098], ["Be", 0.5748, 0.555, 0.6179], ["O", 0.316, 0.9933, 0.5561], ["O", 0.0549, 0.306, 0.8414], ["Be", 0.9298, 0.8652, 0.6908], ["Be", 0.4231, 0.2177, 0.896], ["O", 0.729, 0.955, 0.7418], ["N", 0.4794, 0.779, 0.9511], ["O", 0.0036, 0.08, 0.4876], ["Lu", 0.0093, 0.8209, 0.6127], ["O", 0.2794, 0.2711, 0.8875], ["O", 0.3594, 0.2675, 0.6071], ["O", 0.824, 0.4271, 0.5764], ["O", 0.1663, 0.8026, 0.7631], ["Be", 0.529, 0.7308, 0.7651], ["O", 0.6462, 0.0453, 0.8221], ["O", 0.8901, 0.8229, 0.8489], ["O", 0.139, 0.0168, 0.8383], ["Lu", 0.045, 0.1184, 0.6283], ["O", 0.2174, 0.7795, 0.5987], ["Lu", 0.5615, 0.2583, 0.6984], ["O", 0.8204, 0.8326, 0.5775], ["Lu", 0.7599, 0.2445, 0.6015], ["O", 0.4879, 0.5779, 0.7735], ["N", 0.8457, 0.7475, 0.71], ["O", 0.997, 0.6358, 0.5853], ["Lu", 0.8797, 0.883, 0.916], ["O", 0.3825, 0.3968, 0.7215], ["Be", 0.0956, 0.9072, 0.7345], ["Lu", 0.7941, 0.6362, 0.5688], ["N", 0.988, 0.2809, 0.9464], ["N", 0.2574, 0.7224, 0.8374], ["Lu", 0.5091, 0.9511, 0.7079], ["Be", 0.2366, 0.6874, 0.7846], ["Be", 0.0691, 0.6165, 0.9327], ["N", 0.8294, 0.1605, 0.7753], ["N", 0.8813, 0.3652, 0.4734], ["Be", 0.4205, 0.7023, 0.5854], ["O", 0.1781, 0.7577, 0.4963], ["Be", 0.7959, 0.0571, 0.6708], ["Be", 0.3136, 0.1517, 0.6435], ["N", 0.8681, 0.8881, 0.4755], ["O", 0.7064, 0.7102, 0.8995], ["Lu", 0.5102, 0.473, 0.8411], ["Be", 0.2289, 0.3513, 0.623], ["Be", 0.8557, 0.0173, 0.7581], ["N", 0.0838, 0.8218, 0.6824], ["Lu", 0.0209, 0.6426, 0.7188], ["Lu", 0.5263, 0.5393, 0.7005], ["O", 0.1357, 0.3642, 0.5812], ["O", 0.3078, 0.1809, 0.7998], ["Be", 0.7272, 0.8026, 0.7376], ["Be", 0.8403, 0.3168, 0.9389], ["Lu", 0.4501, 0.0454, 0.8156], ["Be", 0.3811, 0.8063, 0.8254], ["N", 0.6026, 0.5931, 0.9796], ["O", 0.984, 0.9587, 0.7631], ["Be", 0.6303, 0.1411, 0.5275], ["Lu", 0.3362, 0.6893, 0.9061], ["O", 0.9397, 0.1824, 0.5717], ["Be", 0.4225, 0.9158, 0.5286], ["Be", 0.6786, 0.0748, 0.7714], ["Lu", 0.6811, 0.8501, 0.8447], ["Be", 0.9295, 0.1625, 0.916], ["N", 0.8552, 0.884, 0.9877], ["O", 0.7842, 0.4445, 0.9524], ["O", 0.2054, 0.0079, 0.7275], ["N", 0.7308, 0.1861, 0.6715], ["O", 0.7594, 0.6692, 0.5015], ["Be", 0.4968, 0.3261, 0.603], ["Lu", 0.1705, 0.6155, 0.5428], ["Be", 0.7176, 0.0946, 0.9283], ["O", 0.7175, 0.0743, 0.5651], ["Lu", 0.1977, 0.0819, 0.9007], ["O", 0.6934, 0.6362, 0.643], ["Lu", 0.8524, 0.3001, 0.7173], ["O", 0.6034, 0.5568, 0.5668], ["Lu", 0.0475, 0.2872, 0.5223], ["O", 0.3758, 0.3606, 0.4645], ["O", 0.0101, 0.7379, 0.9496], ["Be", 0.2164, 0.9363, 0.6792], ["N", 0.7878, 0.2095, 0.9067], ["O", 0.4993, 0.2751, 0.8522], ["N", 0.424, 0.8608, 0.7754], ["O", 0.4761, 0.8505, 0.8619], ["O", 0.2287, 0.0178, 0.6348], ["N", 0.7144, 0.4503, 0.8359], ["O", 0.3633, 0.5991, 0.553], ["O", 0.6983, 0.9685, 0.904], ["N", 0.9118, 0.9839, 0.656], ["Lu", 0.8869, 0.0008, 0.5397], ["Be", 0.0997, 0.3178, 0.6876], ["Lu", 0.7569, 0.5523, 0.7771], ["O", 0.0715, 0.4922, 0.4984], ["O", 0.3334, 0.8521, 0.6926], ["O", 0.5345, 0.5156, 0.491], ["O", 0.9943, 0.0405, 0.9103], ["Lu", 0.3894, 0.1822, 0.5412], ["N", 0.1809, 0.4773, 0.661], ["Be", 0.2532, 0.4726, 0.7078], ["O", 0.6825, 0.4195, 0.7276], ["O", 0.3202, 0.4225, 0.8136], ["Be", 0.5828, 0.6749, 0.926], ["O", 0.3967, 0.0737, 0.8832], ["O", 0.1976, 0.2335, 0.6615], ["Be", 0.4947, 0.5083, 0.9518], ["O", 0.5788, 0.7413, 0.7136], ["O", 0.9521, 0.5439, 0.7766], ["Be", 0.2349, 0.9297, 0.5927], ["O", 0.4802, 0.8123, 0.5595], ["O", 0.7123, 0.2114, 0.4915], ["O", 0.4151, 0.1285, 0.6797], ["Lu", 0.18, 0.9865, 0.5038], ["Be", 0.4899, 0.5662, 0.5353], ["O", 0.4846, 0.2113, 0.9446], ["N", 0.3628, 0.8921, 0.4745], ["O", 0.0729, 0.962, 0.5684], ["N", 0.4596, 0.6528, 0.6379], ["O", 0.5531, 0.4091, 0.641], ["Be", 0.8056, 0.6376, 0.6761], ["O", 0.6655, 0.0638, 0.9755]]}, "structure_after_r2scan": {"lattice_angstrom": [[10.88, 0.0, 0.0], [0.0, 10.88, 0.0], [0.0, 0.0, 30.229]], "sites_fractional": [["Si", 0.959, 0.9877, 0.4449], ["Si", 0.2696, 0.2579, 0.4487], ["Si", 0.9861, 0.4729, 0.4517], ["Si", 0.2681, 0.7824, 0.4525], ["Si", 0.4847, 0.9883, 0.4573], ["Si", 0.7808, 0.2658, 0.4467], ["Si", 0.472, 0.4688, 0.4449], ["Si", 0.7862, 0.762, 0.4587], ["Si", 0.1241, 0.3684, 0.4051], ["Si", 0.3853, 0.1225, 0.4052], ["Si", 0.1263, 0.8836, 0.4054], ["Si", 0.3669, 0.6264, 0.4078], ["Si", 0.6303, 0.3748, 0.4038], ["Si", 0.8659, 0.1233, 0.398], ["Si", 0.6263, 0.8657, 0.4144], ["Si", 0.8855, 0.628, 0.4088], ["Si", 0.0011, 0.2483, 0.3583], ["Si", 0.2529, 0.0044, 0.3598], ["Si", 0.0035, 0.7513, 0.3608], ["Si", 0.2463, 0.5, 0.3607], ["Si", 0.5038, 0.2499, 0.3593], ["Si", 0.737, 0.9898, 0.3604], ["Si", 0.5009, 0.7499, 0.3631], ["Si", 0.7549, 0.5067, 0.3611], ["Si", 0.125, 0.125, 0.3149], ["Si", 0.375, 0.375, 0.3149], ["Si", 0.125, 0.625, 0.3149], ["Si", 0.375, 0.875, 0.3149], ["Si", 0.625, 0.125, 0.3149], ["Si", 0.875, 0.375, 0.3149], ["Si", 0.625, 0.625, 0.3149], ["Si", 0.875, 0.875, 0.3149], ["Si", 0.0, 0.0, 0.2699], ["Si", 0.25, 0.25, 0.2699], ["Si", 0.0, 0.5, 0.2699], ["Si", 0.25, 0.75, 0.2699], ["Si", 0.5, 0.0, 0.2699], ["Si", 0.75, 0.25, 0.2699], ["Si", 0.5, 0.5, 0.2699], ["Si", 0.75, 0.75, 0.2699], ["Si", 0.125, 0.375, 0.2249], ["Si", 0.375, 0.125, 0.2249], ["Si", 0.125, 0.875, 0.2249], ["Si", 0.375, 0.625, 0.2249], ["Si", 0.625, 0.375, 0.2249], ["Si", 0.875, 0.125, 0.2249], ["Si", 0.625, 0.875, 0.2249], ["Si", 0.875, 0.625, 0.2249], ["Si", 0.0, 0.25, 0.18], ["Si", 0.25, 0.0, 0.18], ["Si", 0.0, 0.75, 0.18], ["Si", 0.25, 0.5, 0.18], ["Si", 0.5, 0.25, 0.18], ["Si", 0.75, 0.0, 0.18], ["Si", 0.5, 0.75, 0.18], ["Si", 0.75, 0.5, 0.18], ["Si", 0.125, 0.125, 0.135], ["Si", 0.375, 0.375, 0.135], ["Si", 0.125, 0.625, 0.135], ["Si", 0.375, 0.875, 0.135], ["Si", 0.625, 0.125, 0.135], ["Si", 0.875, 0.375, 0.135], ["Si", 0.625, 0.625, 0.135], ["Si", 0.875, 0.875, 0.135], ["Si", 0.0013, 0.0012, 0.0901], ["Si", 0.2499, 0.2517, 0.0897], ["Si", 0.0017, 0.4988, 0.0872], ["Si", 0.2474, 0.7525, 0.0894], ["Si", 0.4977, 0.0015, 0.0897], ["Si", 0.752, 0.2492, 0.0892], ["Si", 0.4995, 0.4974, 0.0886], ["Si", 0.7527, 0.745, 0.0914], ["Si", 0.1342, 0.3773, 0.0411], ["Si", 0.3749, 0.1306, 0.0432], ["Si", 0.1215, 0.875, 0.0433], ["Si", 0.3721, 0.6285, 0.0452], ["Si", 0.6234, 0.3657, 0.0422], ["Si", 0.8823, 0.1298, 0.0446], ["Si", 0.6212, 0.8661, 0.0494], ["Si", 0.8713, 0.6219, 0.0423], ["Si", 0.0327, 0.2302, 0.9971], ["Si", 0.2349, 0.017, 0.0005], ["Si", 0.963, 0.7815, 0.0009], ["Si", 0.2664, 0.5013, 0.9943], ["Si", 0.4715, 0.2751, 0.9934], ["Si", 0.7543, 0.9874, 0.0098], ["Si", 0.521, 0.725, 0.0009], ["Si", 0.7252, 0.5105, 0.9988], ["O", 0.5926, 0.8945, 0.6479], ["Lu", 0.6894, 0.4111, 0.5191], ["O", 0.0032, 0.5486, 0.8941], ["O", 0.5501, 0.1275, 0.7501], ["Lu", 0.633, 0.9133, 0.5823], ["Lu", 0.1178, 0.3893, 0.9043], ["Lu", 0.0738, 0.8519, 0.8248], ["N", 0.0891, 0.2999, 0.7416], ["O", 0.9711, 0.2955, 0.6593], ["Be", 0.354, 0.5035, 0.7692], ["N", 0.2244, 0.1951, 0.4982], ["O", 0.3993, 0.4153, 0.9789], ["N", 0.227, 0.5789, 0.7492], ["Lu", 0.711, 0.2439, 0.8408], ["O", 0.1424, 0.1292, 0.9819], ["O", 0.6727, 0.7415, 0.7849], ["Be", 0.3345, 0.2925, 0.8336], ["N", 0.5771, 0.2777, 0.5609], ["Lu", 0.0347, 0.1571, 0.7962], ["O", 0.8951, 0.534, 0.6764], ["Lu", 0.1098, 0.4429, 0.7929], ["N", 0.4862, 0.5637, 0.9036], ["Lu", 0.266, 0.6959, 0.6586], ["Lu", 0.8066, 0.554, 0.89], ["N", 0.2037, 0.5571, 0.9461], ["Lu", 0.5006, 0.9703, 0.9301], ["O", 0.2889, 0.9708, 0.9525], ["Lu", 0.9923, 0.4643, 0.6194], ["Be", 0.2961, 0.875, 0.7446], ["Be", 0.5772, 0.7502, 0.658], ["Lu", 0.2743, 0.2034, 0.7312], ["N", 0.5219, 0.0425, 0.5105], ["Be", 0.5735, 0.5592, 0.6176], ["O", 0.3149, 0.998, 0.5561], ["O", 0.0548, 0.3098, 0.8414], ["Be", 0.928, 0.8674, 0.691], ["Be", 0.4224, 0.2211, 0.8957], ["O", 0.7274, 0.9591, 0.7414], ["N", 0.4803, 0.7821, 0.9506], ["O", 0.005, 0.0817, 0.4865], ["Lu", 0.0085, 0.8259, 0.6127], ["O", 0.2792, 0.2749, 0.8872], ["O", 0.358, 0.2724, 0.6061], ["O", 0.8235, 0.4328, 0.5752], ["O", 0.1683, 0.8104, 0.7634], ["Be", 0.527, 0.7373, 0.7646], ["O", 0.6458, 0.0513, 0.8214], ["O", 0.8905, 0.8235, 0.8483], ["O", 0.1385, 0.0246, 0.8379], ["Lu", 0.0419, 0.1234, 0.6288], ["O", 0.2149, 0.7856, 0.5984], ["Lu", 0.5613, 0.2632, 0.6979], ["O", 0.8184, 0.8392, 0.5769], ["Lu", 0.7596, 0.2484, 0.6009], ["O", 0.4838, 0.5864, 0.773], ["N", 0.844, 0.7502, 0.7102], ["O", 0.995, 0.6416, 0.5847], ["Lu", 0.8794, 0.8834, 0.9158], ["O", 0.3778, 0.4075, 0.7217], ["Be", 0.0945, 0.9103, 0.7342], ["Lu", 0.7915, 0.6434, 0.5686], ["N", 0.9881, 0.2827, 0.9459], ["N", 0.2577, 0.7296, 0.8381], ["Lu", 0.508, 0.9572, 0.7074], ["Be", 0.2343, 0.6948, 0.7851], ["Be", 0.0698, 0.6192, 0.9323], ["N", 0.8278, 0.1651, 0.7742], ["N", 0.8806, 0.3675, 0.4723], ["Be", 0.4215, 0.7048, 0.5852], ["O", 0.1786, 0.759, 0.4964], ["Be", 0.7944, 0.0619, 0.6708], ["Be", 0.3119, 0.1592, 0.6428], ["N", 0.87, 0.889, 0.4749], ["O", 0.7063, 0.7157, 0.8992], ["Lu", 0.509, 0.4791, 0.8412], ["Be", 0.2268, 0.3566, 0.6217], ["Be", 0.8548, 0.0203, 0.7572], ["N", 0.0823, 0.8254, 0.6828], ["Lu", 0.0204, 0.6412, 0.7172], ["Lu", 0.5235, 0.5446, 0.7005], ["O", 0.1373, 0.3768, 0.5795], ["O", 0.3104, 0.1881, 0.7985], ["Be", 0.7248, 0.8067, 0.7369], ["Be", 0.84, 0.3198, 0.9394], ["Lu", 0.4491, 0.0501, 0.8153], ["Be", 0.3825, 0.811, 0.8255], ["N", 0.6038, 0.5968, 0.9794], ["O", 0.9826, 0.9612, 0.7633], ["Be", 0.6305, 0.1458, 0.5277], ["Lu", 0.337, 0.6928, 0.9066], ["O", 0.9417, 0.1883, 0.5712], ["Be", 0.4202, 0.9186, 0.5289], ["Be", 0.6788, 0.0811, 0.7708], ["Lu", 0.6806, 0.8554, 0.8442], ["Be", 0.9293, 0.1645, 0.9155], ["N", 0.854, 0.8851, 0.9876], ["O", 0.7848, 0.4486, 0.952], ["O", 0.2018, 0.0145, 0.7267], ["N", 0.7294, 0.1915, 0.6712], ["O", 0.7588, 0.6703, 0.5011], ["Be", 0.4959, 0.3311, 0.6024], ["Lu", 0.1689, 0.6172, 0.5427], ["Be", 0.7179, 0.0975, 0.9278], ["O", 0.7188, 0.0795, 0.5649], ["Lu", 0.1978, 0.0867, 0.9008], ["O", 0.6914, 0.644, 0.6421], ["Lu", 0.8525, 0.3067, 0.7168], ["O", 0.6022, 0.5609, 0.5667], ["Lu", 0.0479, 0.2915, 0.5211], ["O", 0.3762, 0.362, 0.4639], ["O", 0.0071, 0.7377, 0.9497], ["Be", 0.2153, 0.9423, 0.6791], ["N", 0.7877, 0.2138, 0.9067], ["O", 0.4978, 0.2804, 0.852], ["N", 0.4233, 0.8664, 0.7751], ["O", 0.4783, 0.8552, 0.8614], ["O", 0.2264, 0.0238, 0.6348], ["N", 0.7145, 0.456, 0.8356], ["O", 0.363, 0.602, 0.553], ["O", 0.7009, 0.9729, 0.903], ["N", 0.9102, 0.9885, 0.6569], ["Lu", 0.8869, 0.0045, 0.5387], ["Be", 0.0994, 0.331, 0.6862], ["Lu", 0.7554, 0.5584, 0.7765], ["O", 0.0699, 0.4957, 0.4976], ["O", 0.3317, 0.858, 0.6924], ["O", 0.5346, 0.5162, 0.4909], ["O", 0.9929, 0.0421, 0.9097], ["Lu", 0.3905, 0.1858, 0.5401], ["N", 0.1718, 0.4831, 0.6627], ["Be", 0.2484, 0.4806, 0.7088], ["O", 0.6798, 0.4281, 0.727], ["O", 0.3201, 0.4288, 0.8138], ["Be", 0.5833, 0.6785, 0.9257], ["O", 0.3974, 0.0777, 0.883], ["O", 0.1957, 0.2421, 0.66], ["Be", 0.4973, 0.5098, 0.9521], ["O", 0.5778, 0.7474, 0.7129], ["O", 0.9496, 0.5449, 0.7749], ["Be", 0.2313, 0.9363, 0.5923], ["O", 0.4788, 0.8157, 0.5596], ["O", 0.7131, 0.2141, 0.4917], ["O", 0.4128, 0.1355, 0.6794], ["Lu", 0.1797, 0.9892, 0.5037], ["Be", 0.4894, 0.5684, 0.535], ["O", 0.484, 0.2158, 0.9443], ["N", 0.3624, 0.8948, 0.4747], ["O", 0.0721, 0.9673, 0.5687], ["N", 0.4584, 0.6577, 0.6379], ["O", 0.55, 0.4146, 0.6408], ["Be", 0.8018, 0.6432, 0.6755], ["O", 0.6647, 0.0641, 0.9747]]}, "definitions": "The barrier for holes is the channel's valence edge less the insulator's, and that for electrons is the insulator's conduction edge less the channel's. By our own rule, the glass's valence edge passes over one filled level for every 20 anions, which in oxides usually puts it 0.2 to 0.7 eV under the highest, and with nitrogen can put it further. Its conduction edge passes over up to as many empty levels that are spread over fewer than ten atoms.", "run_times": ["r²SCAN and HSE06 on the channel's crystal in our DFT code (8 atoms): 26 s on 16 vCPUs (Intel Xeon).", "melt, quench and vibrations of the glass with PET-MAD, 6 runs (121 atoms): 2,492 to 4,053 s each on 4 vCPUs (AMD EPYC).", "r²SCAN relaxation of the glass in our DFT code, 6 runs (121 atoms): 238 to 1,007 s each on 16 vCPUs (AMD EPYC, Intel Xeon).", "levels of the glass in our DFT code, once with HSE06 and twice with dielectric-dependent PBE0, 6 runs (121 atoms): 530 to 794 s each on 16 vCPUs (AMD EPYC, Intel Xeon).", "melt and quench of the insulator on the channel with PET-MAD, 10 runs (240 atoms): 681 to 1,576 s each on 16 vCPUs (AMD EPYC, Intel Xeon).", "r²SCAN relaxation of the stack in our DFT code, 10 runs (240 atoms): 135 to 484 s each on 16 vCPUs (AMD EPYC, Intel Xeon)."]}